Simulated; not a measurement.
{"formula": "TiFe3Si2", "space_group": "P-3m1", "property": "relaxed structure and formation energy", "method": {"name": "r²SCAN", "program": "dft", "known_error": "On alloys and other crystals with few anions or none in our tests, it missed measured formation enthalpies by 0.05 eV per atom and volumes by 1.5% on average. Its competing phases and elements may have used one too. Put on one zero, their energies agreed within 0.13 meV per atom in nine of ten, but about one magnetic run in fifty ended in another state."}, "notes": ["A learned potential took the relaxation's first steps, and DFT finished it. No distortion of lower symmetry was looked for, except any that an order of spins or orbitals brings, so the crystal may be unstable against one.", "The hull is built from a list of measured and predicted phases of these elements, in the same method. Most of those were relaxed by a learned potential and then loosely by DFT, which in a few left the potential's cell as it was.", "In our tests the cohesive energies of 22 transition metals missed by 0.4 eV per atom on average, and a compound carries its elements' errors in proportion.", "A label such as Fe1 counts that element's sites, in the structure's order.", "The formation energy is relative to ω-Ti (lower in r²SCAN than its usual form), ferromagnetic bcc Fe and diamond Si.", "Our list of phases has no other structure of this formula, so none was compared.", "r²SCAN puts the magnetic metals Cr, Fe and Co too low in energy beside many of their compounds, so one that has been made can seem unstable, most of all where that element is among its competing phases. In our tests, the formation energies of CoSb, Co₂P, Zr₂Co, HfCo₂, FeGe, FeSi and Cr₃Si lay about 0.1 to 0.2 eV per atom above measured ones, but those of Pt's alloys with Cr or Fe (CrPt₃, FePt, FePt₃ and Fe₃Pt) lay about as far below.", "In an intermetallic compound, boride, carbide or silicide of a transition metal, the gap in r²SCAN can be too wide as well as too narrow."], "caution": "Some of these results are doubtful; see the notes after them.", "structure": {"cell": {"a": 3.945, "c": 9.678}, "sites": [["Ti", "2d", "1/3", "2/3", 0.1697], ["Fe", "2c", 0, 0, 0.2576], ["Fe", "2d", "1/3", "2/3", 0.4227], ["Fe", "2d", "1/3", "2/3", 0.9155], ["Si", "1a", 0, 0, 0], ["Si", "1b", 0, 0, 0.5], ["Si", "2d", "1/3", "2/3", 0.6653]], "relaxed_in": "r²SCAN", "before_relaxation": {"source": "a guess, made by putting other elements into another crystal's structure, and relaxing or resizing it with learned potentials", "space_group": "P-3m1", "cell": {"a": 3.949, "c": 9.681}, "sites": [["Ti", "2d", "1/3", "2/3", 0.17], ["Fe", "2c", 0, 0, 0.2585], ["Fe", "2d", "1/3", "2/3", 0.4228], ["Fe", "2d", "1/3", "2/3", 0.9153], ["Si", "1a", 0, 0, 0], ["Si", "1b", 0, 0, 0.5], ["Si", "2d", "1/3", "2/3", 0.6655]]}}, "values": {"formation_energy_eV_per_atom": -0.444, "energy_above_hull_meV_per_atom": 7, "cohesive_energy_eV_per_atom": 5.11, "band_gap_eV": 0.32, "gap_is_direct": false, "least_direct_gap_eV": 0.38, "density_g_per_cm3": 6.91, "volume_Å3_per_atom": 10.87, "magnetic_order": "none", "dimensions_of_bonding": 3, "is_polar": false, "nearest_neighbours_Å": {"Fe–Si": 2.35, "Ti–Fe": 2.42}, "neighbours": {"Ti": "8 Fe at 2.42 to 2.46 Å and 6 Si (3 at 2.78 and 3 at 2.81 Å)", "Fe1": "5 Si (1 at 2.35, 3 at 2.40 and 1 at 2.49 Å), 3 Ti at 2.43 Å and 6 Fe (3 at 2.78 and 3 at 2.83 Å)", "Fe2": "7 Si (1 at 2.35, 3 at 2.40 and 3 at 2.43 Å), 1 Ti at 2.45 Å and 6 Fe (3 at 2.73 and 3 at 2.78 Å)", "Fe3": "4 Si at 2.42 Å, 4 Ti (3 at 2.42 and 1 at 2.46 Å) and 6 Fe (3 at 2.80 and 3 at 2.83 Å)", "Si1": "8 Fe (6 at 2.42 and 2 at 2.49 Å) and 6 Ti at 2.81 Å", "Si2": "8 Fe (2 at 2.35 and 6 at 2.40 Å) and 6 Si at 2.78 Å", "Si3": "8 Fe at 2.35 to 2.43 Å, 3 Ti at 2.78 Å and 3 Si at 2.78 Å"}, "shortest_distances_of_other_pairs_Å": {"Ti–Ti": 3.95}, "lowest_mixture_of_other_formulas": [{"formula": "TiFe4Si3", "space_group": "P4/mmm", "share_of_atoms": 0.667, "formation_energy_eV_per_atom": -0.414, "structure_is_by_analogy": true}, {"formula": "Fe2TiSi", "space_group": "Fm-3m", "share_of_atoms": 0.333, "formation_energy_eV_per_atom": -0.525, "structure_is_from": "the Materials Project"}], "energy_above_that_mixture_meV_per_atom": 7}, "notes_on_the_results": {"notes": ["With a gap as narrow as this crystal's, r²SCAN can put the wrong valley lowest, as it does in Ge.", "The relaxed crystal is itself among the listed phases, one built by analogy with a form of VFe₃Si₂.", "No lower state came from starting with parallel or opposed spins.", "The band gap is indirect, from Γ to M. The least direct gap lies at Γ."]}, "run_times": {"relaxation_and_ground_state": ["The learned potential PET-OMat, first guess at the structure, which DFT may not use (12 atoms): 12 s on 4 vCPUs (AMD EPYC).", "r²SCAN single point, 8 runs (12 atoms): from 6 s (144 k-points, light settings) to 27 s (243 k-points, spin-polarised, light settings) on 4 vCPUs (AMD EPYC), summing to 2.4 min.", "r²SCAN relaxation (12 atoms, 144 k-points, 5 steps): 7 s on 4 vCPUs (AMD EPYC).", "r²SCAN relaxation, 4 runs (12 atoms, spin-polarised): from 17 s (243 k-points, 8 steps) to 27 s (144 k-points, 7 steps) on 16 vCPUs (AMD EPYC), summing to 91 s.", "r²SCAN single point, 2 runs (12 atoms, 243 k-points, spin-polarised, light settings): 39 s to 4.5 min each on 4 vCPUs (AMD EPYC).", "r²SCAN single point with band energies (12 atoms, 243 k-points, bands at 139 k-points): 10 s on 16 vCPUs (Intel Xeon).", "r²SCAN single point with band energies, 2 runs (12 atoms, 243 k-points): 12 s (bands at 20 k-points) and 12 s (bands at 3 k-points) on 4 vCPUs (AMD EPYC).", "Together these used 60 vCPU-minutes."]}}